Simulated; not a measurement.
{"formula": "Cs2Ag2PaTe4", "space_group": "C222", "property": "refractive index and optical absorption", "method": {"name": "r²SCAN+rVV10 by independent particles, moved to HSE06's gap, without excitons, local fields, phonons or spin–orbit coupling", "program": "dft", "known_error": "We have no test on magnets, and in our tests on 54 other crystals with direct gaps over 1.2 eV, it missed the refractive index measured below the gap by 3% on average."}, "notes": ["Spin–orbit coupling, which is left out, splits a partly filled f shell, and may change the gap and this spectrum markedly.", "The onsets share the error of HSE06's gap. We have no test on such magnets, and in our tests on four magnetic dioxides of actinides HSE06 missed the measured gap by 0.3 eV on average.", "The remaining notes are on the crystal's structure and ground state.", "Few compounds of Pa have been made, so a missing competing phase is likelier than usual.", "A partly filled 5f shell has several states in r²SCAN, and a calculation can end in one that is up to 0.1 eV per atom above the lowest, with another gap and another ranking of the magnetic orders.", "With moments on an open 5f shell, the gap in r²SCAN+rVV10 was typically one to two thirds of HSE06's in our tests, both without spin–orbit coupling, which may narrow them.", "With spin–orbit coupling a gap in r²SCAN+rVV10 is usually too narrow, so it needn't be nearer the real one than the gap without.", "r²SCAN+rVV10 can choose the wrong magnetic order, or give one to a crystal that really has none."], "caution": "Some of these results are doubtful; see the notes after them.", "structure": {"cell": {"a": 6.707, "b": 15.269, "c": 6.711}, "sites": [["Cs", "4k", 0.25, 0.25, 0.258], ["Ag", "2a", 0, 0, 0], ["Ag", "2c", 0.5, 0, 0.5], ["Pa", "2b", 0, 0.5, 0], ["Te", "8l", 0.2439, 0.1066, 0.7447]], "relaxed_in": "r²SCAN+rVV10", "starting_structure": "a calculated one, made by putting other elements into a structure from the Materials Project or the Crystallography Open Database and relaxing it with the learned potential PET-OMat"}, "values": {"refractive_index_at_long_wavelengths": 2.31, "electronic_permittivity": 5.34, "refractive_index_at_589_nm": 2.46, "refractive_index_at_589_nm_by_polarisation": {"along a": 2.49, "along b": 2.38, "along c": 2.49}, "birefringence_at_long_wavelengths": 0.087, "birefringence_at_589_nm": 0.116, "abbe_number": null, "onset_of_direct_absorption_at_1_per_μm_eV": 3.01, "onset_above_band_gap_eV": 0.6, "onset_of_direct_absorption_at_10_per_μm_eV": 3.31, "direct_absorption_at_589_nm_per_μm": 0, "efficiency_of_an_ideal_solar_cell_0.5_μm_thick_by_direct_absorption_percent": 4.4}, "ground_state": {"method": "r²SCAN+rVV10", "program": "dft", "energy_above_hull_meV_per_atom": 132, "magnetic_order": "antiferromagnetic", "kind_of_order_is_decided_in_this_method": false}, "notes_on_the_results": {"notes": ["Every transition is moved up by 1.53 eV, which makes the least direct gap 2.43 eV, as in HSE06. That is also its band gap, to within 0.02 eV.", "The transition across r²SCAN+rVV10's least direct gap is forbidden or nearly so: its Kane energy 2|p|²/m is under 0.01 eV. The first transition at that point whose mean Kane energy is 1 eV or more lies 2.28 eV higher.", "Direct absorption that is under 1 per μm, but can still matter in a thick piece, begins at the least direct gap of 2.43 eV.", "The polarisations' onsets lie close together: their spread, from where one reaches 1 per μm to where all do, is 0.05 eV.", "Up to 9 eV, the mean ε₂, smoothed by 0.1 eV, has peaks of 2.2 at 3.4 eV, 5.2 at 4.0 eV, 7.2 at 5.8 eV and 6.2 at 7.5 eV.", "The mean index rises by 0.1310 from 656 to 486 nm, for an Abbe number of 11.1, which doesn't count, since the crystal absorbs at or near those wavelengths.", "Sunlight (AM1.5G) offers 7.3 mA/cm² above the band gap of 2.41 eV, of which a film 500 nm thick on a mirror, with no reflection at its front, absorbs 2.3. With only the radiative loss of a perfect absorber with that gap, a film's efficiency would be 4.4%. That is as uncertain as the absorption near the edge.", "The shift exceeds the gap that it corrects, so the strength of the absorption near the edge is uncertain. Where that absorption is strong, the index is uncertain too, even at long wavelengths. In a magnet one shift for all transitions is crude, and those within an ion's own shell, which colour many such crystals, are missing. With Pa, spin–orbit coupling could lower the edge by anything from almost nothing to about 1.2 eV, and no value from this spectrum is corrected for that. If p, d or f levels of Pa and Te form a band edge, spin–orbit coupling mixes them, which can brighten a weak or forbidden transition, though not one that parity forbids. r²SCAN+rVV10 misplaces the f levels of Pa, so the transitions from or to them are unreliable.", "The remaining notes are on the crystal's structure and ground state.", "The crystal lies 132 meV per atom above another structure of this formula, one from Alexandria in space group C2/m.", "The ground state's moments on protactinium are the spins alone, without the orbital moments that spin–orbit coupling brings. The real moments on protactinium, and their order, may be quite different, or they may vanish.", "The magnetic order is undecided, since the lowest states are too close to rank with confidence.", "The gap depends on the order: in r²SCAN+rVV10 and on the same k-points, another state, with a net moment of 1.0 μB per formula unit, has a gap that is 0.05 eV narrower.", "The ground state's band edges weren't searched for again with spin–orbit coupling, so its gap with that may be too wide."]}, "run_times": {"this_property": ["HSE06 single point with band energies, 2 runs (18 atoms, 16 k-points, bands at 4 k-points, spin-polarised): 5.0 to 5.8 min each on 32 vCPUs (AMD EPYC).", "PBEsol+U single point, 2 runs (18 atoms, 9 k-points, spin-polarised): 37 to 45 s each on 4 vCPUs (Intel Xeon 6975P-C).", "PBEsol+U search for the lowest filling of the orbitals (18 atoms, 9 k-points, spin-polarised, light settings): 1.9 min on 4 vCPUs (Intel Xeon 6975P-C).", "r²SCAN+rVV10 single point with independent-particle optics, 2 runs (18 atoms, 72 k-points, spin-polarised): 2.1 min (1 k-point for the optics, 56 empty bands) and 2.0 h (139 empty bands, k·p interpolation between the k-points) on 16 vCPUs (Intel Xeon).", "Together these used 38 vCPU-hours."]}}